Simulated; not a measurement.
{"formula": "ZrNi4Au", "space_group": "F-43m", "property": "electric field gradients and quadrupole couplings", "method": {"name": "r²SCAN", "program": "our DFT code", "known_error": "In our tests on 74 crystals, none a known magnet or with a U, 83 quadrupole couplings lay typically 10% from the measured ones, but small ones can be far off, and in four salts with nearly degenerate d orbitals Fe's Mössbauer splittings were mostly 1.6 to 3 times too large."}, "notes": ["The gradients are for atoms at rest. Vzz is the tensor's principal value of largest size. A coupling is the size of eQVzz/h, for the isotope's tabulated quadrupole moment Q (Stone, IAEA, INDC(NDS)-0833, 2021).", "Spin–orbit coupling is left out, which can move the gradients at and beside Au. In our tests it moved some heavy elements' by next to nothing, and Bi's in Bi₂Se₃ by over half.", "The gradient at Ni is less sure than the known error says. In our repeats of gradients over 0.3 × 10²¹ V/m² that passed our other checks, our DFT code's and VASP's sizes differed by over a quarter at 17 of 48 sites of Ni and 12 of 44 of Ir, against 4% of all others.", "The gradients are those of the magnetic state, whose order, uneven filling of the orbitals or slight distortion can give a site a gradient or an asymmetry that the structure's symmetry forbids. Where it makes a site's atoms differ, the largest is given. An NQR line leaves out the hyperfine field of that order, which would split it."], "caution": "The crystal's structure or ground state is in some doubt; see the notes after the results.", "structure": {"cell": {"a": 6.779}, "sites": [["Zr", "4a", 0, 0, 0], ["Ni", "16e", 0.6244, 0.6244, 0.6244], ["Au", "4c", 0.25, 0.25, 0.25]], "relaxed_in": "r²SCAN", "starting_structure": "a calculated one, made by putting other elements into a structure from the Materials Project or the Crystallography Open Database and relaxing it with the learned potential PET-OMat"}, "values": {"sites": {"Zr": {"Vzz_1e21_V_per_m2": 0.0}, "Ni": {"Vzz_1e21_V_per_m2": -1.13, "asymmetry": 0.0, "Vzz_axis": "along ⟨111⟩", "isotope": "61Ni", "quadrupole_coupling_size_MHz": 4.44, "highest_NQR_line_MHz": 2.22}, "Au": {"Vzz_1e21_V_per_m2": 0.0}}}, "ground_state": {"method": "r²SCAN", "program": "our DFT code", "energy_above_hull_meV_per_atom": 0, "magnetic_order": "ferromagnetic", "kind_of_order_is_decided_in_this_method": false}, "notes_on_the_results": {"notes": ["Among the atoms of Ni, Vzz lies along 4 different directions.", "By Löwdin's projections, Ni's d orbitals hold 8.87 electrons, and dxy + dx²−y² − (dxz + dyz)/2 − dz² is +0.11, with z along the axis of Vzz. These counts move charge from anions to cations, so they compare only between sites with like neighbours, and to about 0.03 electron. A positive imbalance makes Vzz more positive, but uneven p orbitals, which aren't counted, often outweigh it.", "The remaining notes are on the crystal's structure and ground state.", "The magnetic order is undecided, since the lowest states are too close to rank with confidence. DFT often gives a metal weak moments that the real one lacks, so this one's may not be real."]}, "run_times": {"this_property": ["Our DFT code, r²SCAN single point with electric field gradients (6 atoms, 17×17×17 k-mesh, spin-polarised): 44 s on 16 vCPUs (AMD EPYC).", "Our DFT code, r²SCAN single point with electric field gradients (6 atoms, 13×13×13 k-mesh, spin-polarised): 66 s on 4 vCPUs (AMD EPYC).", "Our DFT code, r²SCAN single point (6 atoms, 11×11×11 k-mesh, spin-polarised): 57 s on 4 vCPUs (AMD EPYC).", "Together these used 20 vCPU-minutes."]}}